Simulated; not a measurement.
{"material": "amorphous Al₅₀Mg₂₉Si₂₁ oxide", "family": "silicate glasses and oxynitrides", "design": {"base": "Al", "second": "Si", "second_percent": 21, "third": "Mg", "third_percent": 29, "fourth": null, "fourth_percent": 0, "nitrogen": 0}, "nominal_atomic_percent": {"Al": 20.33, "Mg": 11.79, "O": 59.35, "Si": 8.54}, "method": "One cell of this glass, which learned potentials quenched from the melt and DFT then relaxed. One cell's values scatter about the glass's. Springs kept the hot anions from pairing. So fast a quench leaves more disorder than a real glass has, and the composition may really crystallise or unmix. VASP then calculated the cells in r²SCAN+rVV10 at one k-point, without spin. A cell counts as relaxed if no force is over 0.15 eV/Å. A learned potential proposes how the ions follow a strain or a field, and directions in which it slides are pinned. That can leave one cell's modulus a fifth too high. The moduli are Voigt's averages, an upper bound. Neighbours are counted within 1.32 times the cation's usual distance to its three nearest anions, and their means are over the cations. The mean bond length averages each kind of bond's median. The formation energy is from the elements' crystals and molecules, whose runs had their own cutoff and k-meshes, with no correction. The electrons' responses are plain r²SCAN's. The spectrum is of independent electrons on a finer mesh, with the empty bands raised by HSE06's shift. Tauc's line is fitted where α is 30,000 to 200,000 per cm, and no gap is given where it ends well below the cells' lowest transitions. The index is at 633 nm, from ε∞ in a finite field, with that spectrum's dispersion.", "check_against_measurements": {"summary": "Against measurements on dense films and bulk glasses of oxides and oxynitrides, this method's mean error, and its root-mean-square error in a change, were: density 1% low and 5% (45 cases); Young's modulus 18% low and 21% (29 cases); index 1% high and 3% (34 cases); dielectric constant κ 3% low and 37% (76 cases); Tauc gap 13% low and 23% (31 cases, and 1 with no value). Over amorphous materials of all sorts, they were 1% high and 2% for 50 bond lengths, and 1% high and 13% for 53 coordination numbers. No formation energy or thermal conductivity was compared.", "properties": {"density": {"bar": "met", "least_change_taken_as_resolved": "12%"}, "Young's modulus": {"bar": "missed, with an error in a change of 21% (23% among films), against a bar of 11% and 64% for predicting no change", "least_change_taken_as_resolved": "26%"}, "refractive index": {"bar": "missed, with an error in a change of 4.1% among films, against a bar of 3.5% and 19% for predicting no change", "least_change_taken_as_resolved": "7%"}, "dielectric constant κ": {"bar": "missed, with an error in a change of 37% (45% among films), against a bar of 15% and 90% for predicting no change", "least_change_taken_as_resolved": "57%"}, "Tauc gap": {"bar": "missed, with an error in a change of 23%, against a bar of 9% and 39% for predicting no change", "least_change_taken_as_resolved": "26%"}, "mean bond length": {"bar": "missed, with an error in a change of 2.7% among films, against a bar of 2% and 22% for predicting no change", "least_change_taken_as_resolved": "4%"}, "mean coordination number": {"bar": "missed, with an error in a change of 13% (15% among films), against a bar of 10% and 69% for predicting no change", "least_change_taken_as_resolved": "17%"}}}, "atoms_in_the_cell": {"Al": 20, "Mg": 11, "O": 57, "Si": 8}, "density_g_per_cm3": 2.846, "youngs_modulus_gpa": 108.107, "mean_coordination": 4.308, "mean_bond_length_angstrom": 1.831, "formation_energy_ev_per_atom": -3.104, "static_dielectric_constant": 7.163, "refractive_index": 1.613, "tauc_gap_ev": 5.582, "bulk_modulus_gpa": 89.891, "shear_modulus_gpa": 41.594, "electronic_dielectric_constant": 2.565, "hse06_gap_between_levels_at_gamma_ev": 5.32, "failures": [], "structure_from_the_learned_potential": {"cubic_cell_side_angstrom": 10.426, "positions_angstrom": {"Al": [[3.53, 8.725, 9.679], [5.731, 1.03, 8.92], [4.995, 6.173, 9.261], [7.016, 9.333, 6.732], [9.83, 8.524, 8.213], [1.266, 5.921, 3.767], [1.243, 3.322, 9.028], [3.674, 7.848, 4.086], [1.384, 1.735, 1.69], [4.128, 0.129, 1.061], [5.665, 4.11, 5.382], [2.913, 0.477, 4.811], [1.655, 4.505, 1.268], [6.875, 6.96, 4.316], [1.042, 9.364, 0.418], [4.204, 5.27, 2.703], [3.8, 2.604, 3.133], [7.167, 6.098, 1.562], [9.588, 7.293, 5.572], [10.305, 0.89, 8.61]], "Mg": [[3.006, 0.679, 7.647], [8.065, 1.984, 6.808], [9.453, 0.705, 2.747], [9.384, 3.737, 1.782], [7.081, 4.182, 9.448], [0.786, 3.109, 4.635], [5.562, 9.712, 3.587], [8.019, 7.148, 9.539], [7.189, 6.519, 6.964], [9.438, 7.884, 2.64], [2.799, 5.346, 6.576]], "O": [[6.646, 2.202, 9.917], [4.628, 7.532, 10.198], [0.022, 8.567, 6.537], [0.005, 4.213, 8.245], [9.631, 3.198, 5.882], [5.416, 7.769, 3.828], [7.33, 7.773, 0.771], [3.239, 1.506, 1.733], [2.943, 6.497, 3.204], [0.138, 7.219, 4.142], [7.631, 10.318, 0.013], [0.024, 9.735, 9.318], [6.451, 2.53, 5.649], [3.478, 9.141, 7.887], [3.249, 7.452, 5.733], [5.678, 8.144, 6.811], [1.581, 4.885, 5.122], [6.786, 0.481, 7.632], [4.512, 4.179, 6.686], [7.905, 3.825, 7.66], [8.364, 1.996, 1.564], [4.631, 10.413, 9.795], [3.122, 4.036, 2.058], [2.788, 9.492, 0.725], [3.459, 9.56, 3.824], [10.026, 10.261, 4.412], [6.513, 5.601, 5.355], [5.669, 9.839, 1.692], [0.482, 5.062, 2.429], [4.948, 4.386, 9.385], [0.502, 0.261, 1.411], [9.199, 5.878, 6.546], [6.69, 6.076, 8.774], [4.215, 0.824, 6.006], [5.085, 1.373, 3.698], [6.572, 10.309, 5.186], [4.695, 4.033, 3.918], [5.544, 5.66, 1.763], [9.148, 1.843, 9.434], [7.989, 6.54, 3.043], [0.207, 2.433, 2.85], [8.096, 8.433, 7.956], [0.291, 7.818, 1.067], [1.695, 0.134, 6.056], [7.916, 7.935, 5.423], [9.638, 0.53, 6.988], [1.442, 1.614, 8.536], [3.906, 6.499, 7.876], [1.525, 5.557, 10.349], [9.936, 7.009, 9.149], [1.139, 3.041, 0.41], [8.129, 4.964, 0.627], [4.406, 2.044, 8.294], [1.823, 8.013, 9.524], [8.213, 9.499, 2.458], [2.48, 2.053, 4.198], [2.619, 4.033, 8.217]], "Si": [[4.095, 7.892, 7.055], [8.001, 1.5, 0.089], [0.8, 6.948, 10.158], [0.135, 10.147, 5.873], [9.358, 4.299, 7.059], [4.178, 3.625, 8.187], [7.174, 9.337, 1.231], [5.61, 1.208, 5.25]]}}, "structure_relaxed_by_dft": {"cubic_cell_side_angstrom": 10.429, "positions_angstrom": {"Al": [[3.529, 8.737, 9.681], [5.729, 1.035, 8.916], [4.993, 6.175, 9.272], [7.018, 9.337, 6.734], [9.829, 8.526, 8.216], [1.266, 5.922, 3.771], [1.243, 3.32, 9.035], [3.678, 7.852, 4.078], [1.383, 1.735, 1.693], [4.127, 0.135, 1.06], [5.672, 4.113, 5.387], [2.912, 0.478, 4.808], [1.656, 4.506, 1.269], [6.882, 6.958, 4.322], [1.035, 9.373, 0.415], [4.212, 5.267, 2.699], [3.808, 2.606, 3.134], [7.169, 6.098, 1.561], [9.59, 7.291, 5.572], [10.309, 0.889, 8.61]], "Mg": [[3.004, 0.684, 7.637], [8.069, 1.99, 6.813], [9.454, 0.706, 2.75], [9.377, 3.742, 1.792], [7.081, 4.183, 9.453], [0.791, 3.109, 4.641], [5.575, 9.712, 3.588], [8.019, 7.157, 9.54], [7.19, 6.531, 6.971], [9.443, 7.893, 2.644], [2.789, 5.348, 6.582]], "O": [[6.651, 2.203, 9.912], [4.625, 7.541, 10.201], [0.021, 8.565, 6.541], [0.006, 4.215, 8.251], [9.635, 3.193, 5.888], [5.422, 7.767, 3.837], [7.332, 7.772, 0.774], [3.234, 1.504, 1.744], [2.947, 6.491, 3.206], [0.136, 7.218, 4.142], [7.639, 10.315, 0.014], [0.02, 9.738, 9.319], [6.457, 2.532, 5.65], [3.472, 9.148, 7.891], [3.254, 7.459, 5.729], [5.68, 8.148, 6.822], [1.577, 4.887, 5.128], [6.788, 0.486, 7.628], [4.511, 4.179, 6.681], [7.903, 3.829, 7.663], [8.368, 1.996, 1.563], [4.639, 10.417, 9.8], [3.123, 4.036, 2.062], [2.78, 9.512, 0.714], [3.461, 9.563, 3.823], [10.028, 10.249, 4.406], [6.527, 5.602, 5.366], [5.664, 9.838, 1.692], [0.484, 5.065, 2.432], [4.948, 4.386, 9.383], [0.493, 0.266, 1.406], [9.205, 5.882, 6.554], [6.689, 6.081, 8.781], [4.219, 0.81, 6.002], [5.096, 1.371, 3.695], [6.582, 10.307, 5.189], [4.708, 4.035, 3.915], [5.544, 5.65, 1.741], [9.153, 1.84, 9.434], [7.99, 6.544, 3.042], [0.211, 2.436, 2.855], [8.096, 8.434, 7.953], [0.288, 7.826, 1.07], [1.696, 0.135, 6.057], [7.918, 7.933, 5.43], [9.643, 0.526, 6.99], [1.445, 1.613, 8.533], [3.906, 6.499, 7.879], [1.53, 5.563, 10.357], [9.936, 7.015, 9.155], [1.15, 3.037, 0.41], [8.134, 4.96, 0.63], [4.405, 2.043, 8.287], [1.825, 8.021, 9.525], [8.204, 9.501, 2.468], [2.492, 2.065, 4.212], [2.613, 4.033, 8.219]], "Si": [[4.093, 7.896, 7.059], [8.003, 1.498, 0.088], [0.802, 6.953, 10.162], [0.136, 10.142, 5.873], [9.36, 4.302, 7.064], [4.175, 3.626, 8.183], [7.17, 9.338, 1.232], [5.617, 1.205, 5.254]]}}, "run_times": ["melt and quench on the learned potential PET-MAD-S 1.6 (with VASP's single points, to correct its pressure), 6 runs (96 to 101 atoms): 6,703 to 12,867 s each on 4 vCPUs (AMD EPYC).", "r²SCAN+rVV10 relaxation in VASP, 6 runs (96 to 101 atoms): 179 to 670 s each on 16 vCPUs (AMD EPYC, Intel Xeon).", "r²SCAN response to a field in VASP, 4 runs (96 to 101 atoms): 696 to 1,174 s each on 16 vCPUs (AMD EPYC).", "r²SCAN+rVV10 force constants in VASP, 4 runs (96 to 101 atoms): 369 to 669 s each on 16 vCPUs (AMD EPYC, Intel Xeon).", "r²SCAN+rVV10 elastic constants in VASP, 6 runs (96 to 101 atoms): 582 to 1,274 s each on 16 vCPUs (AMD EPYC).", "HSE06 levels in VASP, 4 runs (96 to 101 atoms): 92 to 293 s each on 16 vCPUs (AMD EPYC).", "r²SCAN optical spectrum in VASP, 4 runs (96 to 101 atoms): 457 to 692 s each on 16 vCPUs (AMD EPYC, Intel Xeon)."]}